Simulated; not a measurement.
{"formula": "TlPO3", "space_group": "P-42_1c", "property": "band gap", "method": {"name": "HSE06, without phonons or spin–orbit coupling, but for the values that name the coupling", "program": "dft", "known_error": "In our tests on 56 compounds of Tl, Pb or Bi, HSE06 without spin–orbit coupling missed the measured gap by 0.5 eV on average, and was usually too wide."}, "notes": ["HSE06's band edges were sought on its k-mesh, at points where the ground state's bands lie at or near their edges, and where its own levels pointed to a narrower gap. So a place that symmetry doesn't fix is usually taken from those bands, and is only rough.", "The change that spin–orbit coupling makes to the gap is from HSE06 made self-consistent with it.", "HSE06's band edges weren't searched for again with the coupling, so its gap with that may really be narrower.", "In our tests on 16 gaps under 4 eV, HSE06 with the coupling was 0.2 eV narrower than measured on average, and it can be 1 eV narrower in an ionic crystal.", "Coordinates of k are in the reciprocal axes of the conventional cell."], "caution": "The crystal's structure or ground state is in some doubt; see the notes after the results.", "values": {"band_gap_eV": 4.52, "gap_type": "indirect", "valence_top_at": "Γ", "conduction_bottom_at": "near k = (0.15, 0.15, 0)", "least_direct_gap_eV": 4.6, "least_direct_gap_at": "near k = (0.1, 0.1, 0.01)", "band_gap_with_spin_orbit_eV": 4.3, "least_direct_gap_with_spin_orbit_eV": 4.37}, "structure": {"cell": {"a": 7.613, "c": 11.148}, "sites": [["Tl", "4c", 0, 0, 0.167], ["Tl", "4d", 0, 0.5, 0.2251], ["P", "8e", 0.1531, 0.2201, 0.4675], ["O", "8e", 0.0563, 0.8024, 0.4466], ["O", "8e", 0.1177, 0.308, 0.037], ["O", "8e", 0.1982, 0.7697, 0.6547]], "relaxed_in": "r²SCAN", "starting_structure": "a calculated one from the Materials Project"}, "ground_state": {"method": "r²SCAN", "program": "dft", "energy_above_hull_meV_per_atom": 0, "band_gap_eV": 3.86, "band_gap_with_spin_orbit_eV": 3.62, "magnetic_order": "none"}, "notes_on_the_results": {"notes": ["At their nearest, the two edges' k-points lie 0.17 Å⁻¹ apart.", "The remaining notes are on the crystal's structure and ground state.", "The ground state's band edges weren't searched for again with spin–orbit coupling, so its gap with that may be too wide."]}, "run_times": {"this_property": ["HSE06 single point with band energies, 2 runs (40 atoms, 8 k-points): 46 s (bands at 2 k-points) and 1.7 min (bands at 5 k-points) on 16 vCPUs (AMD EPYC).", "HSE06+SOC single point with band energies (40 atoms, 8 k-points, bands at 2 k-points): 6.1 min on 32 vCPUs (AMD EPYC).", "Together these used 3.9 vCPU-hours."]}}